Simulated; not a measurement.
{"series": "Ions by the loss of OiPr from V(OiPr)ₙ, in the gas", "what_changes": "the number of OiPr ligands, n", "about": "These values are gathered from the members' own records, and the series may have further members that aren't given here. A pair of members is compared in the methods that have both. The methods disagree on it if two put it in opposite orders, each by more than any stated margin, and it's otherwise too close to tell if one is within that margin. Signs are counted likewise. A percentage is null where the mean size is within the margin. Agreement between methods doesn't show that they're right.", "quantities": [{"quantity": "the threshold at 0 K of dissociative attachment, with the electron on what is lost, in eV", "methods_and_checks": ["A threshold is the least energy that an electron has to bring for the parts at rest, with no barrier or resonance calculated, and a negative one means that the step gives out energy. Single points in PySCF, in a triple-zeta basis with diffuse functions (quadruple zeta for CCSD(T)), on ωB97X-D3(BJ) structures, with a shared spin–orbit shift and, unless the value is vertical, zero-point energy. A member may never have been made. Each ion has the lowest form that any start reached. Other isomers weren't searched for, and may lie lower. Thresholds of attachment aren't checked against measurements."], "members": [{"member": "e⁻ + V(OiPr) → V + OiPr⁻", "note": "The methods disagree on the spin of V: the sextet is lower in PBE0-D3(BJ) and r²SCAN-D4, by up to 0.53 eV. The relaxed V is taken as the quartet in every method.", "ωB97M-V": 2.05, "PBE0-D3(BJ)": 2.58, "r²SCAN-D4": 2.77, "B2GP-PLYP-D3(BJ)": 2.05, "CCSD(T)": 2.17}, {"member": "e⁻ + V(OiPr)2 → V(OiPr) + OiPr⁻", "ωB97M-V": 3.08, "PBE0-D3(BJ)": 3.06, "r²SCAN-D4": 3.03, "B2GP-PLYP-D3(BJ)": 3.26}, {"member": "e⁻ + V(OiPr)3 → V(OiPr)2 + OiPr⁻", "ωB97M-V": 1.78, "PBE0-D3(BJ)": 1.75, "r²SCAN-D4": 1.89, "B2GP-PLYP-D3(BJ)": 1.77}], "agreement": {"margin": 0.05, "all methods": {"on_each_member's_sign": {"agree": 3, "disagree": 0}, "on_each_pair's_order": {"agree": 3, "disagree": 0}}, "PBE0-D3(BJ) against ωB97M-V": {"on_each_member's_sign": {"agree": 3, "disagree": 0}, "on_each_pair's_order": {"agree": 3, "disagree": 0}, "mean_difference": 0.16, "mean_absolute_difference_as_percent_of_the_mean_size": 8.4, "mean_absolute_difference_in_changes_between_members_as_percent_of_their_mean_size": 43.1}, "r²SCAN-D4 against ωB97M-V": {"on_each_member's_sign": {"agree": 3, "disagree": 0}, "on_each_pair's_order": {"agree": 3, "disagree": 0}, "mean_difference": 0.26, "mean_absolute_difference_as_percent_of_the_mean_size": 12.7, "mean_absolute_difference_in_changes_between_members_as_percent_of_their_mean_size": 59.2}, "B2GP-PLYP-D3(BJ) against ωB97M-V": {"on_each_member's_sign": {"agree": 3, "disagree": 0}, "on_each_pair's_order": {"agree": 3, "disagree": 0}, "mean_difference": 0.0567, "mean_absolute_difference_as_percent_of_the_mean_size": 2.7, "mean_absolute_difference_in_changes_between_members_as_percent_of_their_mean_size": 14.6}}}, {"quantity": "the threshold at 0 K of dissociative ionisation, in eV", "methods_and_checks": ["A threshold is the least energy that an electron has to bring for the parts at rest, with no barrier or resonance calculated, and a negative one means that the step gives out energy. Single points in PySCF, in a triple-zeta basis with diffuse functions (quadruple zeta for CCSD(T)), on ωB97X-D3(BJ) structures, with a shared spin–orbit shift and, unless the value is vertical, zero-point energy. A member may never have been made. Each ion has the lowest form that any start reached. Other isomers weren't searched for, and may lie lower. The check that follows covers only the members that are marked as within it. On 16 measured thresholds of dissociative ionisation (of halomethanes, three hydrides and three carbonyls), ωB97M-V is off by a mean of 0.25 eV (2.1%), which passes the limit of 3% that was set beforehand, as do its trends."], "members": [{"member": "e⁻ + V(OiPr) → V⁺ + OiPr + 2 e⁻", "note": "ωB97M-V is 0.45 eV from CCSD(T) for this value, so the main value is unsure.", "ωB97M-V": 10.4, "PBE0-D3(BJ)": 10.57, "r²SCAN-D4": 10.82, "B2GP-PLYP-D3(BJ)": 10.51, "CCSD(T)": 10.85}, {"member": "e⁻ + V(OiPr)2 → V(OiPr)⁺ + OiPr + 2 e⁻", "ωB97M-V": 11.09, "PBE0-D3(BJ)": 11.03, "r²SCAN-D4": 11.04, "B2GP-PLYP-D3(BJ)": 11.24}, {"member": "e⁻ + V(OiPr)3 → V(OiPr)2⁺ + OiPr + 2 e⁻", "ωB97M-V": 10.38, "PBE0-D3(BJ)": 10.25, "r²SCAN-D4": 10.48, "B2GP-PLYP-D3(BJ)": 10.33}], "agreement": {"margin": 0.05, "all methods": {"on_each_member's_sign": {"agree": 3, "disagree": 0}, "on_each_pair's_order": {"agree": 2, "disagree": 0, "too_close_to_tell": 1}}, "PBE0-D3(BJ) against ωB97M-V": {"on_each_member's_sign": {"agree": 3, "disagree": 0}, "on_each_pair's_order": {"agree": 2, "disagree": 0, "too_close_to_tell": 1}, "mean_difference": -0.00667, "mean_absolute_difference_as_percent_of_the_mean_size": 1.1, "mean_absolute_difference_in_changes_between_members_as_percent_of_their_mean_size": 42.3}, "r²SCAN-D4 against ωB97M-V": {"on_each_member's_sign": {"agree": 3, "disagree": 0}, "on_each_pair's_order": {"agree": 2, "disagree": 0, "too_close_to_tell": 1}, "mean_difference": 0.157, "mean_absolute_difference_as_percent_of_the_mean_size": 1.8, "mean_absolute_difference_in_changes_between_members_as_percent_of_their_mean_size": 66.2}, "B2GP-PLYP-D3(BJ) against ωB97M-V": {"on_each_member's_sign": {"agree": 3, "disagree": 0}, "on_each_pair's_order": {"agree": 2, "disagree": 0, "too_close_to_tell": 1}, "mean_difference": 0.07, "mean_absolute_difference_as_percent_of_the_mean_size": 1.0, "mean_absolute_difference_in_changes_between_members_as_percent_of_their_mean_size": 28.2}}}, {"quantity": "the threshold at 0 K of dissociative attachment, with the electron on what remains, in eV", "methods_and_checks": ["A threshold is the least energy that an electron has to bring for the parts at rest, with no barrier or resonance calculated, and a negative one means that the step gives out energy. Single points in PySCF, in a triple-zeta basis with diffuse functions (quadruple zeta for CCSD(T)), on ωB97X-D3(BJ) structures, with a shared spin–orbit shift and, unless the value is vertical, zero-point energy. A member may never have been made. Each ion has the lowest form that any start reached. Other isomers weren't searched for, and may lie lower. Thresholds of attachment aren't checked against measurements."], "members": [{"member": "e⁻ + V(OiPr) → V⁻ + OiPr", "ωB97M-V": 3.32, "PBE0-D3(BJ)": 3.41, "r²SCAN-D4": 3.53, "B2GP-PLYP-D3(BJ)": 3.5, "CCSD(T)": 3.62}, {"member": "e⁻ + V(OiPr)2 → V(OiPr)⁻ + OiPr", "ωB97M-V": 4.01, "PBE0-D3(BJ)": 4.12, "r²SCAN-D4": 4.2, "B2GP-PLYP-D3(BJ)": 4.31}, {"member": "e⁻ + V(OiPr)3 → V(OiPr)2⁻ + OiPr", "note": "In the reference determinant of B2GP-PLYP-D3(BJ), V(OiPr)2⁻ is a mixture of spins (⟨S²⟩ is 2.71, against 2.00 for a pure triplet), which makes B2GP-PLYP-D3(BJ) less sure.", "ωB97M-V": 3.07, "PBE0-D3(BJ)": 3.21, "r²SCAN-D4": 3.4, "B2GP-PLYP-D3(BJ)": 3.45}], "agreement": {"margin": 0.05, "all methods": {"on_each_member's_sign": {"agree": 3, "disagree": 0}, "on_each_pair's_order": {"agree": 2, "disagree": 0, "too_close_to_tell": 1}}, "PBE0-D3(BJ) against ωB97M-V": {"on_each_member's_sign": {"agree": 3, "disagree": 0}, "on_each_pair's_order": {"agree": 3, "disagree": 0}, "mean_difference": 0.113, "mean_absolute_difference_as_percent_of_the_mean_size": 3.3, "mean_absolute_difference_in_changes_between_members_as_percent_of_their_mean_size": 5.3}, "r²SCAN-D4 against ωB97M-V": {"on_each_member's_sign": {"agree": 3, "disagree": 0}, "on_each_pair's_order": {"agree": 3, "disagree": 0}, "mean_difference": 0.243, "mean_absolute_difference_as_percent_of_the_mean_size": 7.0, "mean_absolute_difference_in_changes_between_members_as_percent_of_their_mean_size": 14.9}, "B2GP-PLYP-D3(BJ) against ωB97M-V": {"on_each_member's_sign": {"agree": 3, "disagree": 0}, "on_each_pair's_order": {"agree": 2, "disagree": 0, "too_close_to_tell": 1}, "mean_difference": 0.287, "mean_absolute_difference_as_percent_of_the_mean_size": 8.3, "mean_absolute_difference_in_changes_between_members_as_percent_of_their_mean_size": 21.3}}}]}